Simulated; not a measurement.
{"formula": "BaAg2SiSe2S2", "space_group": "Fmm2", "property": "relaxed structure and formation energy", "method": {"name": "r²SCAN+rVV10", "program": "dft"}, "notes": ["A learned potential took the relaxation's first steps, and DFT finished it. No distortion of lower symmetry was looked for, except any that an order of spins or orbitals brings, so the crystal may be unstable against one.", "The hull is built from a list of measured and predicted phases of these elements, in the same method. Most of those were relaxed by a learned potential and then loosely by DFT, which in a few left the potential's cell as it was.", "In our tests the cohesive energies of 22 transition metals missed by 0.4 eV per atom on average, and a compound carries its elements' errors in proportion.", "The formation energy is relative to fcc Ag, bcc Ba, diamond Si, trigonal Se and orthorhombic S₈.", "Our list of phases has no other structure of this formula, so none was compared.", "r²SCAN+rVV10 puts Cu's and Ag's filled d levels too high, so such a compound's gap is typically 0.6 to 1.1 eV too narrow, and can close."], "values": {"formation_energy_eV_per_atom": -0.989, "energy_above_hull_meV_per_atom": 15, "cohesive_energy_eV_per_atom": 4.11, "band_gap_eV": 1.01, "gap_is_direct": false, "least_direct_gap_eV": 1.61, "density_g_per_cm3": 5.19, "volume_Å3_per_atom": 24.14, "magnetic_order": "none", "dimensions_of_bonding": 3, "is_polar": true, "nearest_neighbours_Å": {"Si–S": 2.12, "Si–Se": 2.28, "Ag–S": 2.64, "Ba–S": 3.29}, "neighbours": {"Ag": "2 S at 2.64 Å and 2 Se at 2.65 Å [AgS₂Se₂, with angles of 95, 139 and 151°]", "Ba": "4 S (2 at 3.29 and 2 at 3.31 Å) and 4 Se (2 at 3.31 and 2 at 3.40 Å) [BaS₄Se₄ triangular dodecahedron]", "Si": "2 S at 2.12 Å and 2 Se at 2.28 Å [SiS₂Se₂ tetrahedron]", "Se": "1 Si at 2.28 Å, 2 Ag at 2.65 Å and 2 Ba at 3.31 and 3.40 Å", "S": "1 Si at 2.12 Å, 2 Ag at 2.64 Å and 2 Ba at 3.29 and 3.31 Å"}, "shortest_distances_of_other_pairs_Å": {"Ag–Si": 3.9, "Ag–Ba": 3.94, "Ba–Si": 3.96}, "lowest_mixture_of_other_formulas": [{"formula": "Ag8SiSe6", "space_group": "Pmn2_1", "share_of_atoms": 0.469, "formation_energy_eV_per_atom": -0.23, "structure_is_from": "Alexandria"}, {"formula": "Ba2SiSe2S2", "space_group": "P2_1/m", "share_of_atoms": 0.219, "formation_energy_eV_per_atom": -1.835, "structure_is_from": "OQMD"}, {"formula": "BaSi2S5", "space_group": "Fd-3m", "share_of_atoms": 0.167, "formation_energy_eV_per_atom": -1.289, "structure_is_by_analogy": true}, {"formula": "Ba2SiS4", "space_group": "P2_1/m", "share_of_atoms": 0.146, "formation_energy_eV_per_atom": -1.919, "structure_is_by_analogy": true}], "energy_above_that_mixture_meV_per_atom": 15}, "structure": {"cell": {"a": 9.644, "b": 9.908, "c": 8.085}, "sites": [["Ag", "8b", 0.25, 0.25, 0], ["Ba", "4a", 0, 0, 0.2348], ["Si", "4a", 0, 0, 0.7247], ["Se", "8c", 0, 0.1892, 0.8845], ["S", "8d", 0.184, 0, 0.5807]], "relaxed_in": "r²SCAN+rVV10", "before_relaxation": {"source": "a calculated one from the Open Quantum Materials Database", "space_group": "Fmm2", "cell": {"a": 9.767, "b": 9.997, "c": 8.316}, "sites": [["Ag", "8b", 0.25, 0.25, 0], ["Ba", "4a", 0, 0, 0.2465], ["Si", "4a", 0, 0, 0.7336], ["Se", "8c", 0, 0.1874, 0.8954], ["S", "8d", 0.1826, 0, 0.5917]]}}, "notes_on_the_results": {"notes": ["Through its 2 Se and 2 S, Ag shares edges with 4 Ba, and corners with 4 Ag (Ag–Se/S–Ag 131 to 140°) and 4 Si. Through its 4 Se and 4 S, Ba shares edges with 8 Ag and 2 Si, and corners with 8 Ba and 4 Si. Through its 2 Se and 2 S, Si shares edges with 2 Ba, and corners with 8 Ag and 4 Ba.", "No moments survive from a start with parallel spins.", "The band gap is indirect, from the zone-boundary point k = (0, 0, 1) to Γ. The least direct gap lies at the zone-boundary point k = (0, 0, 1). Here k is in the reciprocal axes of the conventional cell."], "on_the_method": {"known_error": "On compounds with a large volume per atom in our tests, it missed measured formation enthalpies by 0.06 eV per atom and volumes by 1.7% on average. Its competing phases and elements may have used any of our builds. Put on one zero, their energies agreed within 0.13 meV per atom in nine of ten, but about one magnetic run in fifty ended in another state."}}, "run_times": {"relaxation_and_ground_state": ["The learned potential PET-MAD, first guess at the structure, which DFT may not use (8 atoms): 9 s on 4 vCPUs (Intel Xeon).", "r²SCAN+rVV10 single point, 2 runs (8 atoms): 10 s (4×4×4 k-mesh, spin-polarised) and 11 s (6×6×6 k-mesh) on 4 vCPUs (AMD EPYC).", "r²SCAN+rVV10 relaxation (8 atoms, 4×4×4 k-mesh, 7 steps): 14 s on 4 vCPUs (AMD EPYC).", "r²SCAN+rVV10 single point with band energies, 2 runs (8 atoms, 4×4×4 k-mesh): 6 s (bands at 8 k-points) and 13 s (bands at 66 k-points) on 4 vCPUs (AMD EPYC).", "Together these used 4.2 vCPU-minutes."]}}